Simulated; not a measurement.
{"formula": "CaAu2", "space_group": "Imma", "property": "phonon-limited electrical resistivity", "method": {"name": "Harmonic phonons and their coupling to the electrons by linear response in PBEsol, with spin–orbit coupling, and then the Boltzmann equation, whose result our own script scales to the converged plasma energy", "program": "dft", "known_error": "In our tests on 16 heavy metals it gave 0.6 to 1.3 times the measured resistivities, and typically 0.85 times."}, "notes": ["The mesh of phonons stands for a supercell 12 Å wide. The electrons' smearing of 0.4 eV, with which the phonons were calculated, can hide a weak charge-density wave. For the sums over the Fermi surface, the phonons and their coupling were interpolated onto a much denser mesh.", "The resistivity that is given without an axis is the inverse of the conductivity's mean over directions, the mean free path is a mean too, and the plasma energy a root mean square.", "In our tests on 19 superconductors, which were without spin–orbit coupling, λ in PBEsol missed the value inferred from experiment by a factor of 1.4 on average.", "It's in PBEsol since we don't run r²SCAN's linear response with spin–orbit coupling."], "caution": "Some of these results are doubtful; see the notes after them.", "values": {"resistivity_300K_microohm_cm": 12, "resistivity_by_axis_300K_microohm_cm": {"a": 9.0, "b": 16, "c": 12}, "resistivity_rise_300K_percent_per_K": 0.34, "resistivity_77K_microohm_cm": 2.6, "resistivity_of_8nm_wire_along_best_of_three_axes_300K_microohm_cm": 20, "current_weighted_mean_free_path_300K_nm": 14, "drude_lifetime_300K_fs": 16, "electronic_thermal_conductivity_by_wiedemann_franz_300K_W_per_m_K": 62, "plasma_energy_eV": 5.1, "plasma_energy_by_axis_eV": {"a": 5.8, "b": 4.5, "c": 5.0}, "root_mean_square_fermi_speed_1e6_m_per_s": 0.81, "states_of_both_spins_at_fermi_level_per_eV_per_atom": 0.33, "electron_phonon_coupling_lambda": 0.27, "transport_electron_phonon_coupling": 0.26, "phonon_energy_below_which_half_of_the_transport_coupling_lies_meV": 6.3, "phonon_energy_below_which_half_of_the_resistivity_at_77K_lies_meV": 5.4}, "structure": {"cell": {"a": 4.599, "b": 7.076, "c": 8.244}, "sites": [["Ca", "4e", 0, 0.25, 0.0423], ["Au", "8h", 0, 0.04, 0.6608]], "relaxed_in": "r²SCAN", "starting_structure": "a measured one from the Crystallography Open Database"}, "ground_state": {"method": "r²SCAN", "program": "dft", "energy_above_hull_meV_per_atom": 0, "magnetic_order": "none"}, "notes_on_the_results": {"notes": ["The values aren't for the structure given, but for the one to which it relaxes again in PBEsol without spin–orbit coupling, where its volume is 2.7% smaller.", "In μΩ cm, the resistivity is 1207 times the transport coupling, λ_tr, over the square of the plasma energy in eV, times 0.99 for how fully 300 K excites the phonons, and times 0.98 for the rest: the current favours the states that scatter least, and the bands change within kT of the Fermi level. The rise with temperature and the value at 77 K are by Ziman's formula, which at 77 K lay 10 to 80% above the full Boltzmann equation in our tests.", "The wire is a square one along a, the best of three directions at right angles, whose walls scatter every electron diffusely. Wires in other directions may differ: in our two tests on cubic metals, they gave up to 7% more in NiAl, and about twice as much in ReO₃.", "The mean free path isn't scaled to the converged plasma energy, and its convergence with the mesh for the Fermi surface wasn't checked. With an eighth of the points on the mesh for the Fermi surface, the resistivity comes out 1% higher, and the wire's differs by 1%. The full mesh's density of states is within 3% of the converged one. The phonons' own mesh wasn't refined. At q = (0, 0.5, 0.5) and q = (0.5, 0, 0.5) in the reciprocal axes of the cell that is given, where a distortion would double the primitive cell, the phonons are merely interpolated, so an instability there could be missed.", "The remaining notes are on the crystal's structure and ground state.", "Learned potentials relaxed some other structures of this formula and put them higher, and DFT didn't calculate them, so one may still be lower."]}, "run_times": {"this_property": ["PBEsol single point, 2 runs (6 atoms): 5 s (75 k-points) and 11 s (648 k-points) on 4 vCPUs (AMD EPYC).", "PBEsol relaxation (6 atoms, 288 k-points, 6 steps): 16 s on 4 vCPUs (AMD EPYC).", "PBEsol+SOC DFPT electron–phonon coupling with its ground state, Boltzmann resistivity and Eliashberg equations (6 atoms, 432 k-points, 16-point q-mesh, 8,192-point fine k- and q-mesh): 2.2 h on 60 vCPUs (Intel Xeon).", "Together these used 134 vCPU-hours."]}}